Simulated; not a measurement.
{"formula": "YNi2B2C", "space_group": "I4/mmm", "property": "sound speeds, the Debye temperature, and rough estimates of the thermal conductivity", "method": {"name": "Christoffel's equation for sound, starting from the crystal as relaxed in rVV10", "program": "VASP 6.6.1", "run_in": "rVV10", "by_quantity": ["Debye temperature, longitudinal speed of sound, transverse speed of sound: rVV10, from the elastic constants"], "in_general": "The elastic constants, from strained cells in the ground state's own method, give the speeds and the Debye temperature. Cahill's model gives the conductivity of a glass, and Slack's formula a rough one for the crystal, with no scattering calculated and the anharmonicity guessed from Poisson's ratio. In our test on 51 measured crystals, with r²SCAN's elastic constants, Slack's was typically off by a factor of 2.6, either way. The ground state's own program gives the stresses. Our own scripts fit the elastic constants to them, and apply the published formulas."}, "structure": {"cell": {"a": 3.559, "c": 10.473}, "sites": [["Y", "2a", 0, 0, 0], ["Ni", "4d", 0, 0.5, 0.25], ["B", "4e", 0, 0, 0.3579], ["C", "2b", 0, 0, 0.5]], "relaxed_in": "rVV10", "starting_structure": "a calculated one from the Materials Project"}, "values": {"longitudinal_sound_speed_of_a_polycrystal_in_km/s": 6.76, "shear_sound_speed_of_a_polycrystal_in_km/s": 3.48, "Debye_mean_of_the_sound_speeds_in_km/s": 3.87, "highest_sound_speed_in_any_direction_in_km/s": 7.34, "lowest_sound_speed_in_any_direction_in_km/s": 3.16, "acoustic_impedance_of_a_polycrystal_in_MRayl": 40.6, "Debye_temperature_from_the_elastic_constants_in_K": 517, "least_lattice_thermal_conductivity_at_300_K_by_Cahill's_model_in_W/(m_K)": 1.25, "lattice_thermal_conductivity_at_300_K_by_Slack's_formula_in_W/(m_K)": null}, "notes_on_the_results": {"notes": ["Sound, from the elastic constants by VASP's rVV10: in a polycrystal 6.76 km/s lengthwise and 3.48 in shear, from a bulk modulus of 177 GPa, a shear modulus of 72.8 GPa and a density of 6.01 g/cm³. Its acoustic impedance is 40.6 MRayl.", "The three waves' speeds in km/s are 6.67, 4.54 and 3.16 along a; 6.64, 3.16 and 3.16 along c. Over all directions they range from 3.16 to 7.34.", "Debye temperature: 517 K, from a mean speed of 3.87 km/s, which is over the single crystal's directions and weights the slowest waves most.", "Cahill's model gives 1.25 W/(m K) at 300 K for the conductivity that its lattice would have as a glass, which is roughly the least that it could have.", "In rVV10 it is a metal, whose electrons carry and scatter heat, so Slack's estimate is left out."]}, "run_times": {"this_calculation": ["The learned potential PET-OMat, finite-difference Hessian to precondition DFT's relaxation, 4 runs (6 atoms): 8 to 9 s each on 4 vCPUs (AMD EPYC), summing to 33 s.", "VASP, rVV10 relaxation in a fixed cell for the elastic constants, 4 runs (6 atoms, 19×19×19 k-mesh, 3 steps): 45 min to 3.0 h each on 16 vCPUs, summing to 6.2 h.", "Together these used 99 vCPU-hours."]}}